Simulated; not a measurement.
{"formula": "Y2AgGa", "space_group": "Fm-3m", "property": "relaxed structure and formation energy", "method": {"name": "r²SCAN", "program": "dft", "known_error": "On alloys and other crystals with few anions or none in our tests, it missed measured formation enthalpies by 0.05 eV per atom and volumes by 1.5% on average. Its competing phases and elements may have used any of our builds. Put on one zero, their energies agreed within 0.13 meV per atom in nine of ten, but about one magnetic run in fifty ended in another state."}, "notes": ["A learned potential took the relaxation's first steps, and DFT finished it. No distortion of lower symmetry was looked for, except any that an order of spins or orbitals brings, so the crystal may be unstable against one.", "The hull is built from a list of measured and predicted phases of these elements, in the same method. Most of those were relaxed by a learned potential and then loosely by DFT, which in a few left the potential's cell as it was.", "In our tests the cohesive energies of 22 transition metals missed by 0.4 eV per atom on average, and a compound carries its elements' errors in proportion.", "The states at the Fermi level are averaged over about 0.1 eV.", "The formation energy is relative to hcp Y (ferromagnetic in r²SCAN, unlike the real metal; the moments lower that metal by about 40 meV per Y atom), fcc Ag and α-Ga.", "Our list of phases has no other structure of this formula, so none was compared.", "The relaxed crystal is itself among the listed phases, one from the Materials Project."], "values": {"formation_energy_eV_per_atom": -0.522, "energy_above_hull_meV_per_atom": 22, "cohesive_energy_eV_per_atom": 4.01, "band_gap_eV": 0.0, "states_at_fermi_level_per_eV_per_atom": 0.57, "unenhanced_sommerfeld_coefficient_mJ_per_K2_per_mol_of_atoms": 1.34, "density_g_per_cm3": 6.29, "volume_Å3_per_atom": 23.45, "magnetic_order": "none", "dimensions_of_bonding": 3, "is_polar": false, "nearest_neighbours_Å": {"Y–Ag": 3.12, "Y–Ga": 3.12}, "neighbours": {"Y": "4 Ga at 3.12 Å, 4 Ag at 3.12 Å and 6 Y at 3.61 Å", "Ag": "8 Y at 3.12 Å [cube]", "Ga": "8 Y at 3.12 Å [cube]"}, "shortest_distances_of_other_pairs_Å": {"Ag–Ga": 3.61}, "lowest_mixture_of_other_formulas": [{"formula": "YAg", "space_group": "Pm-3m", "share_of_atoms": 0.5, "formation_energy_eV_per_atom": -0.323, "structure_is_from": "the Materials Project"}, {"formula": "YGa", "space_group": "Cmcm", "share_of_atoms": 0.5, "formation_energy_eV_per_atom": -0.764, "structure_is_from": "the Materials Project"}], "energy_above_that_mixture_meV_per_atom": 22}, "structure": {"cell": {"a": 7.212}, "sites": [["Y", "8c", 0.25, 0.25, 0.25], ["Ag", "4a", 0, 0, 0], ["Ga", "4b", 0.5, 0.5, 0.5]], "relaxed_in": "r²SCAN", "before_relaxation": {"source": "a calculated one from the Alexandria database", "space_group": "Fm-3m", "cell": {"a": 7.248}, "sites": [["Y", "8c", 0.25, 0.25, 0.25], ["Ag", "4a", 0, 0, 0], ["Ga", "4b", 0.5, 0.5, 0.5]]}}, "notes_on_the_results": {"notes": ["No lower state came from starting with parallel or opposed spins."]}, "run_times": {"relaxation_and_ground_state": ["The learned potential PET-MAD, first guess at the structure, which DFT may not use (4 atoms): 10 s on 4 vCPUs (AMD EPYC).", "r²SCAN single point, 12 runs: from 3 s (4 atoms, 7×7×7 k-mesh, light settings) to 13 s (8 atoms, 256 k-points, spin-polarised, light settings) on 4 vCPUs (AMD EPYC), summing to 86 s.", "r²SCAN relaxation, 2 runs (4 atoms, 4 steps): 7 s (432 k-points) and 10 s (13×13×13 k-mesh) on 4 vCPUs (AMD EPYC).", "r²SCAN single point with band energies (4 atoms, 8×8×8 k-mesh, bands at 96 k-points): 9 s on 4 vCPUs (AMD EPYC).", "Together these used 8.1 vCPU-minutes."]}}